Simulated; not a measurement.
{"formula": "Mn2O3(OH)", "space_group": "Pmc2_1", "property": "altermagnetism and spin splitting", "method": {"name": "r²SCAN+U (U = 1.7 eV on Mn)", "program": "dft", "known_error": "Its classing of a given order agreed with a second analysis for all 137 antiferromagnets in our tests, and r²SCAN overstated the largest splitting by 40% in the one metal that we set against photoemission (Yang et al., arXiv:2405.12575)."}, "notes": ["These values belong to the calculated collinear order, which may well not be the real one, and another order would have others.", "In the calculated order, spins are parallel out to 3.11 Å, and opposed in all of the Mn1–Mn2 pairs at 3.40 Å and in all at 3.66 Å. An element's sites are numbered as they come in the structure. The real crystal's pattern can be another.", "The remaining notes are on the crystal's structure and ground state.", "In our tests on oxides, the gap in r²SCAN with a U missed measured ones by 0.5 eV on average, and was about as often too wide as too narrow.", "r²SCAN+U can choose the wrong magnetic order, or give one to a crystal that really has none."], "structure": {"cell": {"a": 2.87, "b": 4.472, "c": 10.158}, "sites": [["Mn", "2a", 0, 0.2365, 0], ["Mn", "2b", 0.5, 0.2178, 0.2713], ["O", "2a", 0, 0.0245, 0.697], ["O", "2a", 0, 0.4534, 0.3276], ["O", "2b", 0.5, 0.0219, 0.9205], ["O", "2b", 0.5, 0.4085, 0.1018], ["H", "2a", 0, 0.2357, 0.7276]], "relaxed_in": "r²SCAN+U (U = 1.7 eV on Mn)", "starting_structure": "a calculated one from the Alexandria database"}, "values": {"is_altermagnet": true, "largest_spin_moment_within_a_sphere_μB": 3.3, "wave_type": "d", "mean_splitting_in_the_top_1_eV_of_filled_states_eV": 0.011, "mean_splitting_in_the_bottom_1_eV_of_empty_states_eV": 0.013, "largest_splitting_in_those_filled_states_eV": 0.052, "is_clearly_below_other_sorts_of_order": false, "best_other_order_less_best_altermagnet_meV_per_magnetic_atom": null}, "ground_state": {"method": "r²SCAN+U", "program": "dft", "energy_above_hull_meV_per_atom": 6, "magnetic_order": "antiferromagnetic"}, "notes_on_the_results": {"notes": ["It is an altermagnet, of d-wave type. No translation or inversion takes one spin's atoms to the other's, but a twofold screw rotation does. So the two spins' bands are split, with a sign that changes across two surfaces through Γ. Of the orders that were searched, the best that isn't an altermagnet came out no higher than it. That compares the best order of each sort on the structure and k-points of the search's rougher runs, and so leaves out what each gains by relaxing. An order that alternates from cell to cell is no altermagnet. For each of the 7 distinct ways to double the cell, the one that is most like this order was also run, with no atom moved from this order's own relaxed structure. The lowest of those, which alternates across the (010) planes, lies 4 meV per Mn higher.", "The splittings leave out spin–orbit coupling, and are between each band and the same band of the other spin at its k-point. A mean splitting is over a mesh of 1,009 k-points that is skewed to keep off the planes where symmetry allows no splitting. The largest splitting found in the top 1 eV of the filled states is 0.052 eV, between −0.66 and −0.61 eV from the valence top, at a point near k = (0, 0.19, 0.31). Bands are paired in order of energy, which understates a splitting where they cross. Here k is in the reciprocal axes of the conventional cell."]}, "run_times": {"this_property": ["r²SCAN+U single point with band energies (14 atoms, 294 k-points, bands at 504 k-points, spin-polarised): 70 s on 16 vCPUs (Intel Xeon).", "r²SCAN+U single point, 8 runs (spin-polarised): from 17 s to 41 s (both of those: 28 atoms, 96 k-points) on 16 vCPUs, summing to 3.9 min.", "Together these used 81 vCPU-minutes."]}}